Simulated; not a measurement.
{"formula": "Fe5Co", "space_group": "Cmmm", "property": "electric field gradients and quadrupole couplings", "method": {"name": "r²SCAN", "program": "dft", "known_error": "In our tests on 74 crystals, none a known magnet or with a U, 83 quadrupole couplings lay typically 10% from the measured ones, but small ones can be far off, and in four salts with nearly degenerate d orbitals Fe's Mössbauer splittings were mostly 1.6 to 3 times too large."}, "notes": ["The gradients are for atoms at rest. Vzz is the tensor's principal value of largest size. A coupling is the size of eQVzz/h, for the isotope's tabulated quadrupole moment Q (Stone, IAEA, INDC(NDS)-0833, 2021). A site's number counts its element's sites in the structure's order.", "The gradients are those of the magnetic state, whose order, uneven filling of the orbitals or slight distortion can give a site a gradient or an asymmetry that the structure's symmetry forbids. Where it makes a site's atoms differ, the largest is given. An NQR line leaves out the hyperfine field of that order, which would split it.", "The remaining notes are on the crystal's structure and ground state.", "r²SCAN puts the magnetic metals Cr, Fe and Co too low in energy beside many of their compounds, so one that has been made can seem unstable, most of all where that element is among its competing phases.", "r²SCAN can give a metal moments that are too large, or that the real one lacks, and can choose the wrong order."], "caution": "Some of these results are doubtful; see the notes after them.", "values": {"sites": {"Fe1": {"Vzz_1e21_V_per_m2": -1.8, "asymmetry": 0.68}, "Fe2": {"Vzz_1e21_V_per_m2": 1.03, "asymmetry": 0.41}, "Fe3": {"Vzz_1e21_V_per_m2": -0.58, "asymmetry": 0.52}, "Co": {"Vzz_1e21_V_per_m2": 0.92, "asymmetry": 0.27, "Vzz_axis": "along c", "isotope": "59Co", "quadrupole_coupling_size_MHz": 9.29, "highest_NQR_line_MHz": 1.98}}}, "structure": {"cell": {"a": 4.028, "b": 12.098, "c": 2.844}, "sites": [["Fe", "2a", 0, 0, 0], ["Fe", "4i", 0, 0.3358, 0], ["Fe", "4j", 0, 0.168, 0.5], ["Co", "2c", 0.5, 0, 0.5]], "relaxed_in": "r²SCAN", "starting_structure": "a calculated one from the Alexandria database"}, "ground_state": {"method": "r²SCAN", "program": "dft", "energy_above_hull_meV_per_atom": 5, "magnetic_order": "ferromagnetic"}, "notes_on_the_results": {"notes": ["By Löwdin's projections, Co's d orbitals hold 7.78 electrons, and dxy + dx²−y² − (dxz + dyz)/2 − dz² is +0.01, with z along the axis of Vzz. These counts move charge from anions to cations, so they compare only between sites with like neighbours, and to about 0.03 electron. A positive imbalance makes Vzz more positive, but uneven p orbitals, which aren't counted, often outweigh it.", "At Fe1, Fe2 and Fe3, a coarser mesh of k-points may change the gradient by up to a quarter, or by 0.04 × 10²¹ V/m² where it is small."]}, "run_times": {"this_property": ["r²SCAN single point with electric field gradients, 2 runs (6 atoms, spin-polarised): 49 s (2,688 k-points) and 1.8 min (5,700 k-points) on 16 vCPUs (AMD EPYC).", "r²SCAN single point (6 atoms, 1,152 k-points, spin-polarised): 1.7 min on 4 vCPUs (AMD EPYC).", "Together these used 49 vCPU-minutes."]}}